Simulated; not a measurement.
{"formula": "YPt10Bi", "space_group": "Pmmm", "property": "electric field gradients and quadrupole couplings", "method": {"name": "r²SCAN", "program": "dft", "known_error": "These runs use's own PAW data, which differ from the ground state's."}, "notes": ["Spin–orbit coupling is left out, which can move the gradients at and beside Pt and Bi. In our tests it moved some heavy elements' by next to nothing, and Bi's in Bi₂Se₃ by over half."], "caution": "Some of these results are doubtful; see the notes after them.", "structure": {"cell": {"a": 4.454, "b": 5.321, "c": 9.202}, "sites": [["Y", "1a", 0, 0, 0], ["Pt", "1d", 0.5, 0, 0.5], ["Pt", "1f", 0.5, 0.5, 0], ["Pt", "2q", 0, 0, 0.334], ["Pt", "2r", 0, 0.5, 0.1672], ["Pt", "4v", 0.5, 0.2468, 0.2453], ["Bi", "1g", 0, 0.5, 0.5]], "relaxed_in": "r²SCAN", "starting_structure": "a calculated one from the Alexandria database"}, "values": {"sites": {"Y": {"Vzz_1e21_V_per_m2": 9.71, "asymmetry": 0.04}, "Pt1": {"Vzz_1e21_V_per_m2": 15.7, "asymmetry": 0.96}, "Pt2": {"Vzz_1e21_V_per_m2": -14.5, "asymmetry": 0.73}, "Pt3": {"Vzz_1e21_V_per_m2": -12.5, "asymmetry": 0.29}, "Pt4": {"Vzz_1e21_V_per_m2": -11.3, "asymmetry": 0.51}, "Pt5": {"Vzz_1e21_V_per_m2": -15.4, "asymmetry": 0.96}, "Bi": {"Vzz_1e21_V_per_m2": 53.0, "asymmetry": 0.03, "Vzz_axis": "along a", "isotope": "209Bi", "quadrupole_coupling_size_MHz": 540, "highest_NQR_line_MHz": 90.1}}}, "ground_state": {"method": "r²SCAN", "program": "dft", "energy_above_hull_meV_per_atom": 48, "magnetic_order": "none"}, "notes_on_the_results": {"notes": ["The gradients are for atoms at rest. Vzz is the tensor's principal value of largest size. A coupling is the size of eQVzz/h, for the isotope's tabulated quadrupole moment Q (Stone, IAEA, INDC(NDS)-0833, 2021, and for Bi arXiv:2503.19488). A site's number counts its element's sites in the structure's order.", "By Löwdin's projections in the DFT code, Bi's p orbital along the axis of Vzz holds 0.76 electrons, and the two across it 0.94 each on average. These counts move charge from anions to cations, so they compare only between sites with like neighbours, and to about 0.03 electron. In our tests an imbalance of under 0.2 electron followed the gradient poorly.", "The gradient at Pt1, Pt2, Pt3, Pt4 and Pt5 is what is left of large parts that cancel.", "At Y, Pt1, Pt2, Pt3, Pt4 and Pt5, a coarser mesh of k-points may change the gradient by up to a quarter, or by 0.04 × 10²¹ V/m² where it is small.", "We haven't compared a gradient at Pt1, Pt2, Pt3, Pt4 and Pt5 with measurement, so the known error doesn't cover it.", "Where the asymmetry is near 1, Vzz's sign and axis say little."]}, "run_times": {"this_property": ["r²SCAN single point with electric field gradients (12 atoms, 880 k-points): 2.4 min on 4 vCPUs (Intel Xeon).", "r²SCAN single point with electric field gradients on a coarser k-mesh as a check (12 atoms, 392 k-points): 74 s on 4 vCPUs (Intel Xeon).", "r²SCAN single point (12 atoms, 392 k-points): 73 s on 4 vCPUs (Intel Xeon).", "Together these used 19 vCPU-minutes."]}}